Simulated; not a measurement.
{"formula": "K4NaMn3Br12", "space_group": "Im-3m", "property": "relaxed structure and formation energy", "method": {"name": "r²SCAN+U+rVV10 (U = 1.7 eV on Mn)", "program": "dft", "known_error": "On oxides and halides with a U in our tests, it missed measured formation enthalpies by 0.03 eV per atom and volumes by 2% on average. Its competing phases and elements may have used any of our builds. Put on one zero, their energies agreed within 0.13 meV per atom in nine of ten, but about one magnetic run in fifty ended in another state."}, "notes": ["A learned potential took the relaxation's first steps, and DFT finished it. No distortion of lower symmetry was looked for, except any that an order of spins or orbitals brings, so the crystal may be unstable against one.", "The hull is built from a list of measured and predicted phases of these elements, in the same method. Most of those were relaxed by a learned potential and then loosely by DFT, which in a few left the potential's cell as it was.", "The energies of the metals with a U, and of O₂, F₂ and Cl₂, each have a shift that is fitted to measured formation enthalpies.", "The states at the Fermi level are averaged over about 0.1 eV.", "A label such as Br1 counts that element's sites, in the structure's order.", "The formation energy is relative to bcc K, bcc Na, Mn's fitted energy and solid Br₂.", "Our list of phases has no other structure of this formula, so none was compared.", "r²SCAN+U+rVV10 can choose the wrong magnetic order, or give one to a crystal that really has none."], "caution": "Some of these results are doubtful; see the notes after them.", "structure": {"cell": {"a": 10.633}, "sites": [["K", "8c", 0.25, 0.25, 0.25], ["Na", "2a", 0, 0, 0], ["Mn", "6b", 0, 0.5, 0.5], ["Br", "12d", 0.25, 0, 0.5], ["Br", "12e", 0.2618, 0, 0]], "relaxed_in": "r²SCAN+U+rVV10 (U = 1.7 eV on Mn)", "before_relaxation": {"source": "a calculated one from the Alexandria database", "space_group": "Im-3m", "cell": {"a": 10.778}, "sites": [["K", "8c", 0.25, 0.25, 0.25], ["Na", "2a", 0, 0, 0], ["Mn", "6b", 0, 0.5, 0.5], ["Br", "12d", 0.25, 0, 0.5], ["Br", "12e", 0.2658, 0, 0]]}}, "values": {"formation_energy_eV_per_atom": -1.498, "energy_above_hull_meV_per_atom": 64, "band_gap_eV": 0.0, "states_at_fermi_level_per_eV_per_atom": 0.24, "unenhanced_sommerfeld_coefficient_mJ_per_K2_per_mol_of_atoms": 0.57, "density_g_per_cm3": 3.6, "volume_Å3_per_atom": 30.06, "magnetic_order": "ferromagnetic", "kind_of_order_is_decided_in_this_method": true, "net_moment_μB_per_formula_unit": 14.0, "dimensions_of_bonding": 3, "is_polar": false, "nearest_neighbours_Å": {"Mn–Br": 2.53, "Na–Br": 2.78, "K–Br": 3.76}, "neighbours": {"K": "12 Br at 3.76 Å [KBr₁₂ cuboctahedron]", "Na": "6 Br at 2.78 Å [NaBr₆ octahedron]", "Mn": "6 Br (2 at 2.53 and 4 at 2.66 Å) [MnBr₆ octahedron]", "Br1": "2 Mn at 2.66 Å (180° apart) and 4 K at 3.76 Å", "Br2": "1 Mn at 2.53 Å, 1 Na at 2.78 Å and 4 K at 3.76 Å"}, "lowest_mixture_of_other_formulas": [{"formula": "KMnBr3", "space_group": "Pnma", "share_of_atoms": 0.688, "formation_energy_eV_per_atom": -1.572, "structure_is_from": "the Materials Project"}, {"formula": "K3NaMnBr6", "space_group": "R-3c", "share_of_atoms": 0.138, "formation_energy_eV_per_atom": -1.766, "structure_is_by_analogy": true}, {"formula": "KBr3", "space_group": "Pnma", "share_of_atoms": 0.1, "formation_energy_eV_per_atom": -1.036, "structure_is_by_analogy": true}, {"formula": "NaBr", "space_group": "Fm-3m", "share_of_atoms": 0.075, "formation_energy_eV_per_atom": -1.8, "structure_is_from": "the Materials Project"}], "energy_above_that_mixture_meV_per_atom": 64}, "notes_on_the_results": {"notes": ["Through its 6 Br, Na shares corners with 6 Mn. Through its 6 Br, Mn shares corners with 2 Na and 4 Mn (Mn–Br–Mn 180°). That count leaves out K.", "Occupations of the d shells' natural orbitals, out of 1 for each spin, with U = 1.7 eV on Mn: Mn, majority 1.00 × 3, 0.96, 0.94 and minority 0.14, 0.10, 0.04 × 2, 0.03.", "The electrons with a U may settle in several states, and this is the lowest that a search found in this cell.", "Its Fermi level lies about 0.3 eV below a gap of about 3.0 eV, with 1 hole between them for every 20 atoms. A functional without exact exchange, or a high symmetry, can spread out a carrier that the real crystal traps.", "The crystal comes out as a metal with its U, which suits insulators: a U favours moments, and an order of charges or orbitals that would open a gap can be missed."]}, "run_times": {"relaxation_and_ground_state": ["The learned potential PET-OMat, first guess at the structure, which DFT may not use (20 atoms): 7 s on 4 vCPUs (AMD EPYC).", "r²SCAN+U+rVV10 single point, 5 runs (20 atoms, spin-polarised): from 20 s (2×2×2 k-mesh, light settings) to 33 s (3×3×3 k-mesh) on 4 vCPUs (Intel Xeon), summing to 2.1 min.", "r²SCAN+U+rVV10 single point, 8 runs (spin-polarised, light settings): from 5 s (20 atoms, 32 k-points) to 3.0 min (80 atoms, 16 k-points) on 16 vCPUs, summing to 4.4 min.", "r²SCAN+U+rVV10 search for the lowest filling of the orbitals, 2 runs (20 atoms, 2×2×2 k-mesh, spin-polarised, light settings): 42 to 48 s each on 4 vCPUs (Intel Xeon).", "r²SCAN+U+rVV10 relaxation, 7 runs (spin-polarised): from 14 s (20 atoms, 192 k-points, 2 steps) to 6.8 min (80 atoms, 64 k-points, 3 steps) on 16 vCPUs, summing to 12 min.", "r²SCAN+U+rVV10 single point with band energies, 2 runs (20 atoms, 256 k-points, spin-polarised): 37 s (bands at 11 k-points) and 42 s (bands at 32 k-points) on 16 vCPUs (Intel Xeon).", "Together these used 5.1 vCPU-hours."]}}